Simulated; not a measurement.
{"formula": "VNi15Sn4", "space_group": "P4/mmm", "property": "plasma frequency and Fermi velocity", "method": {"name": "r²SCAN", "program": "The DFT code and BoltzTraP2 26.3.1", "known_error": "In our tests on 28 metals, its plasma frequencies missed the measured ones by 13% in the median and were mostly too high, most of all in the magnets Fe and FeSn, at 1.7 and 2.6 times the measured."}, "notes": ["BoltzTraP2 interpolated the bands from 240 irreducible k-points. The sums over the Fermi surface are at 300 K, without spin–orbit coupling. The plasma frequency is Drude's, unscreened. All electrons are taken to have one mean free path λ, which isn't calculated. Correlations that make electrons heavier are left out."], "values": {"plasma_frequency_eV": 1.78, "rms_fermi_velocity_1e5_m_per_s": 2.64, "resistivity_times_mean_free_path_1e-16_ohm_m2": 42.5, "lowest_plasma_frequency_eV": 1.35, "highest_plasma_frequency_eV": 1.96, "resistivity_times_mean_free_path_along_best_axis_1e-16_ohm_m2": 34.3, "resistivity_times_mean_free_path_along_worst_axis_1e-16_ohm_m2": 81.3}, "structure": {"cell": {"a": 3.662, "c": 18.187}, "sites": [["V", "1a", 0, 0, 0], ["Ni", "1c", 0.5, 0.5, 0], ["Ni", "2e", 0, 0.5, 0.5], ["Ni", "2h", 0.5, 0.5, 0.1928], ["Ni", "2h", 0.5, 0.5, 0.3973], ["Ni", "4i", 0, 0.5, 0.0896], ["Ni", "4i", 0, 0.5, 0.2956], ["Sn", "2g", 0, 0, 0.1948], ["Sn", "2g", 0, 0, 0.3984]], "relaxed_in": "r²SCAN", "starting_structure": "a calculated one from the Alexandria database"}, "ground_state": {"method": "r²SCAN", "program": "dft", "energy_above_hull_meV_per_atom": 4, "magnetic_order": "none"}, "notes_on_the_results": {"notes": ["The plasma frequency is 1.96 eV in the ab plane and 1.35 along c, with a root mean square of 1.78. On their own k-mesh, these sums have 0.21 states per eV and atom at the Fermi level.", "The resistivity times λ is 34.3 × 10⁻¹⁶ Ω m² in the ab plane and 81.3 along c, with a harmonic mean of 42.5."]}, "run_times": {"this_property": ["r²SCAN single point with band energies, 5 runs (20 atoms, 256 k-points): from 11 s (bands at 45 k-points) to 47 s (bands at 320 k-points) on 16 vCPUs (AMD EPYC), summing to 2.5 min.", "BoltzTraP2, band interpolation and Boltzmann transport, 3 runs (20 atoms, 16 bands): from 4 s (45 irreducible k-points) to 4 s (240 irreducible k-points) on 4 vCPUs (Intel Xeon), summing to 12 s.", "Together these used 42 vCPU-minutes."]}}